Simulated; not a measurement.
{"formula": "C9H10Cl2N2", "space_group": "P-1", "property": "Bader charges", "method": {"name": "r²SCAN+rVV10, with Bader's analysis of the density", "program": "our DFT code", "known_error": "In our tests on over 100 crystals, our DFT code's and VASP's mean charges of an element differed by 0.01 e in the median, and by about 0.3 e at most, in perchlorates, where our DFT code's match a calculation with all the electrons."}, "notes": ["Sites are numbered by element in the order of the structure's list, and are given only where an element's atoms differ by 0.05 e or more.", "A Bader charge is not an oxidation state: in a salt it's usually smaller, and in an alloy it also counts how the atoms share the space.", "Our own script averages the atoms' charges, and gives any maximum of the density on a bond between two like atoms of a non-metal or metalloid to those atoms.", "The remaining notes are on the crystal's structure and ground state.", "In a crystal of molecules, the gap in r²SCAN+rVV10 was typically 35 to 45% narrower than by G₀W₀ in our tests."], "structure": {"cell": {"a": 7.951, "b": 8.223, "c": 8.37, "alpha": 74.52, "beta": 78.67, "gamma": 61.43}, "sites": [["C", "2i", 0.0257, 0.2221, 0.3371], ["C", "2i", 0.0769, 0.902, 0.2376], ["C", "2i", 0.0601, 0.2576, 0.8588], ["C", "2i", 0.096, 0.7428, 0.1878], ["C", "2i", 0.1066, 0.9388, 0.7618], ["C", "2i", 0.1296, 0.7793, 0.7101], ["C", "2i", 0.2081, 0.0653, 0.3351], ["C", "2i", 0.2334, 0.908, 0.2865], ["C", "2i", 0.2363, 0.0975, 0.8586], ["H", "2i", -0.0076, 0.6557, 0.6215], ["H", "2i", 0.049, 0.3775, 0.8983], ["H", "2i", 0.235, 0.6201, 0.1858], ["H", "2i", 0.3265, 0.0712, 0.3745], ["H", "2i", 0.3145, 0.5271, 0.6371], ["H", "2i", 0.3733, 0.7865, 0.2858], ["H", "2i", 0.3632, 0.0865, 0.899], ["H", "2i", 0.3532, 0.5335, 0.8249], ["H", "2i", 0.388, 0.8278, 0.8334], ["H", "2i", 0.4289, 0.6505, 0.6439], ["N", "2i", 0.2552, 0.9466, 0.8125], ["N", "2i", 0.3161, 0.6176, 0.705], ["Cl", "2i", 0.3375, 0.3432, 0.5027], ["Cl", "2i", 0.3774, 0.3402, 0.0351]], "relaxed_in": "r²SCAN+rVV10", "starting_structure": "a measured one from the Crystallography Open Database"}, "values": {"mean_charges_e": {"C": 0.15, "H": 0.28, "N": -1.3, "Cl": -0.75}, "charges_of_unlike_sites_e": {"C1": 0.01, "C2": 0.01, "C3": 0.04, "C4": -0.02, "C5": 0.47, "C6": 0.32, "C7": 0.0, "C8": -0.02, "C9": 0.53, "H1": 0.12, "H2": 0.11, "H3": 0.14, "H4": 0.11, "H5": 0.5, "H6": 0.09, "H7": 0.16, "H8": 0.5, "H9": 0.51, "H10": 0.5, "N1": -1.37, "N2": -1.23}, "mean_basin_volumes_Å3": {"C": 10.1, "H": 4.5, "N": 13.4, "Cl": 33.9}}, "ground_state": {"method": "r²SCAN+rVV10", "program": "our DFT code", "energy_above_hull_meV_per_atom": 193, "magnetic_order": "none"}, "notes_on_the_results": {"notes": ["The remaining notes are on the crystal's structure and ground state.", "Its volume ends 6% smaller than in the measured structure from which it began. The calculation leaves out thermal and zero-point expansion."]}, "run_times": {"this_property": ["Our DFT code, r²SCAN+rVV10 single point with Bader charges (46 atoms, 100 k-points): 29 s on 16 vCPUs (AMD EPYC)."]}}